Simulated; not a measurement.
{"formula": "W2Cu3Ga8", "space_group": "I-43d", "property": "electric field gradients and quadrupole couplings", "method": {"name": "r²SCAN", "program": "dft", "known_error": "In our tests on 74 crystals, 83 quadrupole couplings of various elements lay typically 10% from the measured ones, and within 25% four times in five, though small ones can be far off."}, "notes": ["The gradients are for atoms at rest. Vzz is the tensor's principal value of largest size. A coupling is the size of eQVzz/h, for the isotope's tabulated quadrupole moment Q (Stone, IAEA, INDC(NDS)-0833, 2021). A site's number counts its element's sites in the structure's order.", "Spin–orbit coupling is left out, which can move the gradients at and beside W. In our tests it moved some heavy elements' by next to nothing, and Bi's in Bi₂Se₃ by over half.", "We haven't compared a gradient at W with measurement, so the known error doesn't cover it."], "caution": "Some of these results are doubtful; see the notes after them.", "values": {"sites": {"W": {"Vzz_1e21_V_per_m2": -2.32, "asymmetry": 0.0}, "Cu": {"Vzz_1e21_V_per_m2": -7.05, "asymmetry": 0.07, "Vzz_axis": "towards a neighbouring W", "isotope": "63Cu", "quadrupole_coupling_size_MHz": 37.5, "highest_NQR_line_MHz": 18.8}, "Ga1": {"Vzz_1e21_V_per_m2": -14.5, "asymmetry": 0.0, "isotope": "69Ga", "quadrupole_coupling_size_MHz": 59.8, "highest_NQR_line_MHz": 29.9}, "Ga2": {"Vzz_1e21_V_per_m2": -15.9, "asymmetry": 0.68, "isotope": "69Ga", "quadrupole_coupling_size_MHz": 65.9, "highest_NQR_line_MHz": 35.4}}}, "structure": {"cell": {"a": 11.917}, "sites": [["W", "16c", 0.0217, 0.0217, 0.0217], ["Cu", "24d", 0.0215, 0, 0.25], ["Ga", "16c", 0.146, 0.146, 0.146], ["Ga", "48e", 0.1088, 0.3777, 0.878]], "relaxed_in": "r²SCAN", "starting_structure": "a calculated one from the Materials Project"}, "ground_state": {"method": "r²SCAN", "program": "dft", "energy_above_hull_meV_per_atom": 0, "magnetic_order": "none"}, "notes_on_the_results": {"notes": ["Among the atoms of Cu, Vzz lies along 12 different directions.", "By Löwdin's projections, Cu's d orbitals hold 9.69 electrons, and dxy + dx²−y² − (dxz + dyz)/2 − dz² is +0.02, with z along the axis of Vzz. These counts move charge from anions to cations, so they compare only between sites with like neighbours, and to about 0.03 electron. A positive imbalance makes Vzz more positive, but uneven p orbitals, which aren't counted, often outweigh it.", "At W, Ga1 and Ga2, a coarser mesh of k-points may change the gradient by up to a quarter, or by 0.04 × 10²¹ V/m² where it is small."]}, "run_times": {"this_property": ["r²SCAN single point with electric field gradients, 2 runs (52 atoms): 61 s (4×4×4 k-mesh) and 1.9 min (5×5×5 k-mesh) on 16 vCPUs (Intel Xeon).", "r²SCAN single point (52 atoms, 5×5×5 k-mesh): 2.9 min on 16 vCPUs (Intel Xeon).", "Together these used 92 vCPU-minutes."]}}